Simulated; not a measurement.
{"formula": "NiVO4", "space_group": "C2/m", "property": "lattice thermal conductivity", "of": {"temperature_K": 300}, "method": {"name": "the phonons' Boltzmann equation with three-phonon, four-phonon and isotope scattering but none by electrons or spins, and wave-like tunnelling between branches, on forces from r²SCAN+U", "program": "The DFT code, phono3py 4.13 and FourPhonon 1.3, with our own scripts for the force constants", "known_error": "In our test on six metals, against the lattice's part in published calculations that have the electrons' scattering, three came within 15% and three were about 2 to 4 times too high, and four carbides and nitrides that we checked for their high values were 4 to 9 times too high."}, "notes": ["The crystal is taken as perfectly ordered, and any mixing of its elements on one kind of site, as in a solid solution, would usually lower the conductivity, and greatly if their masses differ widely.", "The conductivity is a mean over directions, for the perfect lattice as it is at 0 K, whether or not that survives to this temperature.", "The force constants were fitted to the forces in 118 randomly displaced supercells, without the long-range forces of Born charges, which need a gap.", "The forces are those of the ferromagnetic state that was calculated, at 0 K. Heat that the spins carry is left out, and so is their scattering of phonons. That scattering would lower the lattice's part, above all where the spins are disordered.", "The strongest bonds set the cubic forces' share, which says little of a loosely held atom.", "The carriers' medians are weighted by the heat that each mode carries, and that of the free path needn't be the product of the other two. These medians follow whichever modes still carry the heat, so more scattering can raise them.", "The carriers' speed along a direction is only its part that way, and the figures that name no direction are of the mean.", "Branches are counted from the lowest at each wavevector.", "The phonons' mesh has 910 wavevectors, and a listed mode's share of the heat is that of all its equivalent wavevectors together. The modes nearest Γ also stand for the longer waves that the mesh misses, so their shares, and those of the lowest frequencies, depend on the mesh.", "Tunnelling between branches is in the conductivity, and is left out of the shares of the heat and of the medians.", "The grains' walls are taken to scatter every phonon. The values by axis within one grain have the bulk crystal's tunnelling.", "An element's sites are numbered in the order in which the structure lists them.", "The heat capacity and the diffusivity too are the vibrations' alone.", "The supercells' electrons are smeared by 0.2 eV, which weakens any anomaly that comes from the Fermi surface.", "Wavevectors q are in the reciprocal axes of the conventional cell.", "The remaining notes are on the crystal's structure and ground state.", "r²SCAN+U can choose the wrong magnetic order, or give one to a crystal that really has none."], "caution": "Some of these results are doubtful; see the notes after them.", "structure": {"cell": {"a": 11.467, "b": 3.68, "c": 6.596, "beta": 106.65}, "sites": [["Ni", "4i", 0.2058, 0, 0.3141], ["V", "4i", 0.1039, 0, 0.7407], ["O", "4i", 0.0503, 0, 0.3488], ["O", "4i", 0.1393, 0, 0.9963], ["O", "4i", 0.2596, 0, 0.6488], ["O", "4i", 0.3675, 0, 0.3072]], "relaxed_in": "r²SCAN+U (U = 2.4 eV on Ni and 1 eV on V)", "starting_structure": "a calculated one from the Alexandria database"}, "values": {"conductivity_W_per_m_K": 10, "conductivity_by_axis_W_per_m_K": {"a": 12, "b": 13, "c": 6.5}, "principal_conductivities_W_per_m_K": [6.0, 12, 13], "isotopically_pure_conductivity_W_per_m_K": 10, "conductivity_in_100_nm_grains_W_per_m_K": 6.2, "conductivity_by_axis_within_one_100_nm_grain_W_per_m_K": {"a": 6.7, "b": 8.4, "c": 3.8}, "frequency_below_which_heat_is_carried_in_100_nm_grains_cm-1": {"50%": 114, "90%": 320}, "percent_of_heat_by_the_lowest_three_branches_in_100_nm_grains": 60, "lattice_thermal_diffusivity_mm2_per_s": 3.8, "isochoric_heat_capacity_MJ_per_m3_K": 2.72, "heat_carriers": {"median_free_path_nm": 48, "median_speed_km_per_s": 3.6, "median_lifetime_ps": 12, "percent_of_heat_capacity_that_carries_half_the_heat": 0.72}, "heat_carriers_along_the_best_direction": {"median_speed_km_per_s": 3.2, "median_lifetime_ps": 9.7, "percent_of_heat_capacity_that_carries_half_the_heat": 0.53}, "heat_carriers_along_the_worst_direction": {"median_speed_km_per_s": 2.1, "median_lifetime_ps": 13, "percent_of_heat_capacity_that_carries_half_the_heat": 0.29}, "frequency_below_which_heat_is_carried_cm-1": {"50%": 74, "90%": 229}, "percent_of_heat_by_frequency_cm-1": {"0 to 50": 32, "50 to 100": 32, "100 to 150": 16, "150 to 200": 8, "200 to 250": 4, "250 to 300": 2, "300 to 350": 3, "over 350": 4}, "percent_of_heat_by_branch": {"1": 18, "2": 39, "3": 19, "4": 4, "5": 3, "6": 3, "7 to 36": 15}, "modes_that_carry_the_most_heat": [{"branch": 2, "at": "q = (1/5, 0, 0)", "equivalent_wavevectors": 2, "frequency_cm-1": 22, "speed_km_per_s": 3.7, "lifetime_ps": 410, "percent_of_heat": 5.9}, {"branch": 2, "at": "q = (0, 1/13, 0)", "equivalent_wavevectors": 2, "frequency_cm-1": 26, "speed_km_per_s": 3.9, "lifetime_ps": 200, "percent_of_heat": 3.9}, {"branch": 2, "at": "q = (1/5, 0, −1/7)", "equivalent_wavevectors": 2, "frequency_cm-1": 30, "speed_km_per_s": 3.6, "lifetime_ps": 180, "percent_of_heat": 3.1}, {"branch": 1, "at": "q = (0, 0, 1/7)", "equivalent_wavevectors": 2, "frequency_cm-1": 25, "speed_km_per_s": 3.2, "lifetime_ps": 200, "percent_of_heat": 2.8}, {"branch": 1, "at": "q = (0, 1/13, 0)", "equivalent_wavevectors": 2, "frequency_cm-1": 22, "speed_km_per_s": 3.2, "lifetime_ps": 140, "percent_of_heat": 2.0}, {"branch": 3, "at": "q = (1/5, 1/13, 0)", "equivalent_wavevectors": 4, "frequency_cm-1": 71, "speed_km_per_s": 7.6, "lifetime_ps": 16, "percent_of_heat": 1.9}, {"branch": 3, "at": "q = (1/5, 0, 0)", "equivalent_wavevectors": 2, "frequency_cm-1": 47, "speed_km_per_s": 7.6, "lifetime_ps": 28, "percent_of_heat": 1.7}, {"branch": 3, "at": "q = (1/5, 1/13, −1/7)", "equivalent_wavevectors": 4, "frequency_cm-1": 78, "speed_km_per_s": 7.4, "lifetime_ps": 14, "percent_of_heat": 1.7}], "heat_capacity_weighted_anharmonic_linewidth_percent_of_frequency": 2.0, "cubic_forces_at_classical_thermal_displacements_percent_of_harmonic": 15, "four_phonon_percent_of_heat_carrying_phonons_scattering": 8, "tunnelling_percent_of_conductivity": 5}, "ground_state": {"method": "r²SCAN+U", "program": "dft", "energy_above_hull_meV_per_atom": 125, "magnetic_order": "ferromagnetic", "kind_of_order_is_decided_in_this_method": false}, "notes_on_the_results": {"notes": ["The direction of the lowest principal value lies 1° from the normal to a and b.", "In r²SCAN+U the crystal has no gap, or one of under 0.1 eV. Heat that electrons carry, which is most of a good metal's, is left out, and so is their scattering of phonons. In our test, InAs, InSb and black phosphorus, whose calculated gaps are under 0.1 eV, came within 13% of their measured conductivities. Cu, TiC and θ-TaN came within 15% of the lattice's part in published calculations that have that scattering, but W was 4 times as high. Al was about 2 to 3.5 times as high as published even without it. TiN, HfN, TaC and NbC, which were checked for their high values, were 4 to 9 times as high as published lattice parts.", "The conductivity would be 9% higher without four-phonon scattering, and 1% lower in the relaxation-time approximation.", "Our own correction for the longest sound waves, which phono3py's mesh samples poorly, gives 14% of the conductivity.", "Tunnelling isn't calculated again for the mean values without four-phonon scattering, with one isotope of each element and in grains, but is held at 0.47 W/(m K).", "By the fitted force constants, the lowest optical mode at Γ is 133 cm⁻¹, moving the atoms mostly along b, with 62% of its kinetic energy on V, 25% on O and 13% on Ni; and the lowest mode of the waves that double the cell, at q = (0, 0, 1/2), is 67 cm⁻¹, moving the atoms mostly along b, with 35% of its kinetic energy on V, 33% on O (12% on O1) and 32% on Ni.", "A separate calculation of its harmonic spectrum, by frozen waves, found no imaginary mode at its own wavevectors.", "The remaining notes are on the crystal's structure and ground state.", "The magnetic order is undecided, since the lowest states are too close to rank with confidence.", "The crystal comes out as a metal with its U, which suits insulators: a U favours moments, and an order of charges or orbitals that would open a gap can be missed."]}, "run_times": {"this_property": ["Drawing of randomly displaced supercells: 1 s on 4 vCPUs (AMD EPYC).", "r²SCAN+U single point, 57 runs (spin-polarised): from 68 s (36 atoms, 48 k-points) to 14 min (48 atoms, 36 k-points) on 4 vCPUs, summing to 4.2 h.", "r²SCAN+U single point, 11 runs (spin-polarised): from 4 s (36 atoms, 48 k-points) to 8 s (60 atoms, 72 k-points) on one H100 GPU, summing to 63 s.", "r²SCAN+U single point, 54 runs (spin-polarised): from 27 s (36 atoms, 48 k-points) to 4.2 min (60 atoms, 42 k-points) on 16 vCPUs, summing to 81 min.", "phono3py and FourPhonon, phonon Boltzmann transport with three-phonon scattering and randomly sampled four-phonon processes, after a fit of force constants to given forces (12 atoms, 910 three-phonon q-points): 6.7 min on 16 vCPUs (Intel Xeon).", "Together these used 40 vCPU-hours and 63 s of an H100."]}}